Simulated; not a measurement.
{"formula": "Cs3RbAu2P2", "space_group": "Pm", "property": "effective masses", "method": {"name": "r²SCAN+rVV10 without spin–orbit coupling or phonons, as the bare bands' conductivity masses, averaged over each edge's carriers at 300 K", "program": "The DFT code and BoltzTraP2 26.3.1", "known_error": "In our tests against HSE06 with spin–orbit coupling, r²SCAN's mean masses were 8% off for the electrons of 12 semiconductors and 13% off for the holes of nine, which were mostly too light."}, "notes": ["A carrier's mass is the harmonic mean over directions.", "The distance to the next band is the least at one k-point, among the states within 0.1 eV of the edge.", "Spin–orbit coupling on its heavy atoms can change the masses markedly.", "Coordinates of k are in the reciprocal axes of the conventional cell."], "caution": "The crystal's structure or ground state is in some doubt; see the notes after the results.", "values": {"electron_mass_mₑ": 0.39, "electron_masses_by_direction_mₑ": {"along b": 0.33, "at 19° from the normal to the bc plane": 0.37, "at 19° from c": 0.53}, "electron_density_of_states_mass_mₑ": 0.39, "effective_density_of_conduction_states_at_300_K_per_cm3": 6.1e+18, "conduction_bottom_at": "zone-boundary point k = (0.5, 0, 0)", "distance_to_the_next_conduction_band_eV": 0.73, "hole_mass_mₑ": 1.3, "hole_masses_by_direction_mₑ": {"at 4° from [10−1]": 0.9, "along b": 1.2, "at 2° from [101]": 3.3}, "hole_density_of_states_mass_mₑ": 1.3, "effective_density_of_valence_states_at_300_K_per_cm3": 3.9e+19, "valence_top_at": "Γ", "distance_to_the_next_valence_band_eV": 0.93}, "structure": {"cell": {"a": 6.683, "b": 6.459, "c": 6.463, "beta": 109.11}, "sites": [["Cs", "1a", 0, 0, 0], ["Cs", "1a", 0.3375, 0, 0.6488], ["Cs", "1b", 0.6483, 0.5, 0.9298], ["Rb", "1b", 0.3167, 0.5, 0.2767], ["Au", "2c", 0.82, 0.2495, 0.4641], ["P", "1a", 0.5819, 0, 0.2368], ["P", "1b", 0.0652, 0.5, 0.6798]], "relaxed_in": "r²SCAN+rVV10", "starting_structure": "a calculated one from the Open Quantum Materials Database"}, "ground_state": {"method": "r²SCAN+rVV10", "program": "dft", "energy_above_hull_meV_per_atom": 5, "magnetic_order": "none"}, "notes_on_the_results": {"notes": ["The remaining notes are on the crystal's structure and ground state.", "At its size, the gap in r²SCAN+rVV10 is typically 20 to 40% too narrow, by our tests, and can be under half the real one."]}, "run_times": {"this_property": ["r²SCAN+rVV10 single point with band energies, 6 runs (8 atoms, 96 k-points): from 12 s (bands at 65 k-points) to 26 s (bands at 280 k-points) on 16 vCPUs (Intel Xeon), summing to 1.9 min.", "BoltzTraP2, band interpolation and Boltzmann transport (8 atoms, 2 bands, 675 irreducible k-points): 21 s on 4 vCPUs (AMD EPYC).", "Together these used 33 vCPU-minutes."]}}